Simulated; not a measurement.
{"formula": "La2Pt4AlSn3", "space_group": "P-4m2", "property": "Mössbauer parameters", "of": {"nucleus": "119Sn"}, "method": {"name": "r²SCAN", "program": "dft", "known_error": "In our tests its isomer shifts missed 27 measured ones by 0.12 mm/s on average, and its splittings were typically a quarter off, and too large for tin(II)."}, "notes": ["The parameters are for atoms at rest. Velocities are for the γ ray of 23.87 keV. The splitting has the sign of eQVzz, for the excited level's tabulated quadrupole moment Q of −132 mb (Stone, IAEA, INDC(NDS)-0833, 2021). A site's number counts its element's sites in the structure's order.", "The isomer shift is against CaSnO₃ or SnO₂, from the density at the nucleus by a straight line that is fitted to the measured shifts of 27 sites. How well it ranks similar crystals hasn't been tested.", "Spin–orbit coupling is left out, which can move the gradients at and beside Pt and Sn. In our tests it moved some heavy elements' by next to nothing, and Bi's in Bi₂Se₃ by over half."], "structure": {"cell": {"a": 4.544, "c": 10.649}, "sites": [["La", "2g", 0, 0.5, 0.2512], ["Pt", "1a", 0, 0, 0], ["Pt", "1b", 0.5, 0.5, 0], ["Pt", "2g", 0, 0.5, 0.6231], ["Al", "1c", 0.5, 0.5, 0.5], ["Sn", "1d", 0, 0, 0.5], ["Sn", "2g", 0, 0.5, 0.8688]], "relaxed_in": "r²SCAN", "starting_structure": "a guess, made by putting other elements into a known structure and scaling its cell"}, "values": {"sites": {"Sn1": {"isomer_shift_mm_per_s": 1.49, "quadrupole_splitting_mm_per_s": 0.39, "Vzz_1e21_V_per_m2": -4.68, "asymmetry": 0, "Vzz_axis": "along c"}, "Sn2": {"isomer_shift_mm_per_s": 1.57, "quadrupole_splitting_mm_per_s": 0.11, "Vzz_1e21_V_per_m2": -1.28, "asymmetry": 0.2, "Vzz_axis": "along c (towards a neighbouring Pt)"}}, "mean_isomer_shift_mm_per_s": 1.54}, "ground_state": {"method": "r²SCAN", "program": "dft", "energy_above_hull_meV_per_atom": 43, "magnetic_order": "none"}, "notes_on_the_results": {"notes": ["At Sn2, a coarser mesh of k-points changes the quadrupole splitting by 0.01 mm/s.", "By Löwdin's projections, Sn1's valence shell holds 1.30 s and 2.84 p electrons, of which the p orbital along the axis of Vzz holds 1.01 electrons, and the two across it 0.92 each on average; Sn2's valence shell holds 1.38 s and 2.88 p electrons, of which the p orbital along the axis of Vzz holds 0.94 electrons, and the two across it 0.97 each on average. These counts move charge from anions to cations, so they compare only between sites with like neighbours, and to about 0.03 electron. In our tests an imbalance of under 0.2 electron followed the gradient poorly. In a few test crystals an s electron was worth about +3.6 mm/s of shift, and a p electron −0.4."]}, "run_times": {"this_property": ["r²SCAN single point with electric field gradients (10 atoms, 1,800 k-points): 25 s on 16 vCPUs (AMD EPYC).", "r²SCAN single point with electric field gradients (10 atoms, 800 k-points): 56 s on 4 vCPUs (AMD EPYC).", "r²SCAN single point (10 atoms, 384 k-points): 44 s on 4 vCPUs (AMD EPYC).", "Together these used 13 vCPU-minutes."]}}